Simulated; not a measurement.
{"formula": "CrB", "space_group": "Pnma", "property": "orbital make-up of the electronic states", "method": {"name": "r²SCAN, with Löwdin's projections of the states", "program": "our DFT code", "known_error": "In our tests on 61 crystals, our DFT code and VASP agreed within 0.05 eV on a centre and 1 point on a share nine times in ten, but another choice of orbitals often changes a share by 10 to 60% of itself, and typically moves a centre by 0.1 eV, or by 0.3 for an early metal's d and 0.7 for a metal's p."}, "notes": ["Our DFT code projects the states on free atoms' orbitals, made orthogonal by Löwdin's method, and our own script averages over energy, so counts and shares are approximate.", "A shell's centre is the mean energy of the middle 80% of its filled states, over all its element's atoms, and its marks are the means around their 10% and 90% points. Its count includes its share of the bonds, so a formally empty shell has one too.", "Energies are from the Fermi level, and states are counted down to −17 eV. A shell may have gaps between its marks, so its centre is a mean and needn't be a level. Weight in a distant band can pull a mark far out, and the centre too.", "Densities of states are of both spins, and are converged to about 5%, except beside narrow peaks and in dips. Those at the Fermi level are averaged over about 0.1 eV, so beside a steep edge they take in its tail.", "The rest of the states lies in shells that aren't named, such as most elements' outer s, or in no orbital, as between the atoms. Most metals' empty p shells aren't projected on, so their neighbours' counts and shares take in part of that weight.", "The remaining notes are on the crystal's structure and ground state.", "r²SCAN puts the magnetic metals Cr, Fe and Co too low in energy beside many of their compounds, so one that has been made can seem unstable, most of all where that element is among its competing phases.", "r²SCAN can give a metal moments that are too large, or that the real one lacks, and can choose the wrong order."], "caution": "The crystal's structure or ground state is in some doubt; see the notes after the results.", "values": {"filled_shells": {"Cr 3d": {"electrons_per_atom": 5.1, "centre_eV": -2.77, "lower_mark_eV": -6.3, "upper_mark_eV": -0.4}, "B 2p": {"electrons_per_atom": 2.6, "centre_eV": -5.16, "lower_mark_eV": -9.6, "upper_mark_eV": -2.6}}, "states_at_the_fermi_level_per_eV_per_atom": 0.87, "mean_states_per_eV_per_atom_in_ranges_from_the_fermi_level": {"−1.5 to 0 eV": 0.47, "−0.3 to 0 eV": 0.76, "0 to 0.3 eV": 0.69, "0 to 1.5 eV": 0.76}, "shares_at_the_fermi_level_percent": {"Cr 3d": 91, "B 2p": 7, "the rest": 2}, "states_at_the_fermi_level_per_eV_per_atom_of_its_element": {"Cr 3d": 1.59, "B 2p": 0.11}}, "structure": {"cell": {"a": 5.481, "b": 2.928, "c": 4.202}, "sites": [["Cr", "4c", 0.1753, 0.25, 0.1228], ["B", "4c", 0.035, 0.25, 0.6104]], "relaxed_in": "r²SCAN", "starting_structure": "a calculated one from the Alexandria database"}, "ground_state": {"method": "r²SCAN", "program": "our DFT code", "energy_above_hull_meV_per_atom": 32, "magnetic_order": "antiferromagnetic"}, "notes_on_the_results": {"notes": ["Within 1.5 eV of the Fermi level the density of states, per eV and atom and averaged over about 0.1 eV, is highest (1.12) at +1.10 eV. Within 1.5 eV of the Fermi level it is lowest (0.23) at −0.95 eV.", "The remaining notes are on the crystal's structure and ground state.", "The crystal lies 32 meV per atom above another structure of this formula, one from the Materials Project in space group I4_1/amd.", "In its magnetic order, a distortion strains the crystal by up to 0.3%, which is averaged out in the structure that is given."]}, "run_times": {"this_property": ["Our DFT code, r²SCAN single point with density of states (16 atoms, 378 k-points, 2,112-point k-mesh for the density of states, spin-polarised): 1.7 min on 16 vCPUs (AMD EPYC)."]}}